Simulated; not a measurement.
{"formula": "AgZnAsO4", "space_group": "I-4", "property": "large polarons", "method": {"name": "r²SCAN, by Fröhlich's model and Feynman's solution of it, from the band masses, the Born charges and the vibrations at Γ", "program": "dft", "known_error": "In our tests on six simple semiconductors and halides, the electrons' coupling lay within 20% of the value that follows from measurements in five (listed by Devreese, arXiv:cond-mat/0004497) and was half of it in CuCl (whose measured phonon we took from memory), and holes, edges of d or f bands and compounds of Pb, Bi or Po weren't tested."}, "notes": ["Spin–orbit coupling is left out. Where an edge is made of the levels of As, other than s levels, it can change that carrier's mass severalfold, and the other values change with the mass.", "Masses are in electron masses, at the polar phonons' energy from each band edge, and α is the Fröhlich coupling. The model leaves out short-range forces, which can trap a carrier whatever its α.", "Here k is in the reciprocal vectors of the cell that is given.", "The remaining notes are on the crystal's structure and ground state.", "r²SCAN puts Cu's and Ag's filled d levels too high, so such a compound's gap is typically 0.8 to 1.5 eV too narrow, and can close."], "caution": "Some of these results are doubtful; see the notes after them.", "structure": {"cell": {"a": 5.048, "c": 8.002}, "sites": [["Ag", "2a", 0, 0, 0], ["Zn", "2c", 0, 0.5, 0.25], ["As", "2b", 0, 0, 0.5], ["O", "8g", 0.1661, 0.2216, 0.3805]], "relaxed_in": "r²SCAN", "starting_structure": "a calculated one from the Alexandria database"}, "values": {"electron_frohlich_coupling": 1.86, "electron_polaron_binding_meV": 80, "electron_polaron_mass_m_e": 0.5, "hole_frohlich_coupling": 5.75, "hole_polaron_binding_meV": null, "hole_polaron_mass_m_e": null, "mean_longitudinal_polar_phonon_meV": 42}, "ground_state": {"method": "r²SCAN", "program": "dft", "energy_above_hull_meV_per_atom": 19, "magnetic_order": "none"}, "notes_on_the_results": {"notes": ["ε∞ is 3.45 and ε₀ is 7.72, and 1/ε∞ − 1/ε₀, as a mean over directions, is 0.160. The longitudinal polar modes that screen most lie between 9 and 107 meV. One mean stands for them only roughly.", "Electrons, at Γ: the conductivity mass is 0.36, and α uses ⟨√m⟩² = 0.36. Summed over the polar modes, α is 1.86, and with a mean phonon of 42 meV the length √(ħ/2mω) is 16.0 Å. The polaron is bound by 80.4 meV, and its mass is 0.50.", "Holes, at a point near k = (0.01, 0.56, 0.24): the conductivity mass is 2.5, and α uses ⟨√m⟩² = 3.1. Summed over the polar modes, α is 5.75, and with a mean phonon of 41 meV the length √(ħ/2mω) is 5.5 Å. The polaron is bound by 261 meV, and its mass is 57. With the band's anisotropy, the coupling is taken to add to the polaron's mass as α = 7.59 would in a round band. By direction and band, the masses run from about 1.5 to 26 or more, so one mass stands for them only roughly. The polaron's binding and mass count as no value, since so strongly coupled a carrier may well trap itself and hop, which a large polaron's model doesn't describe.", "With so narrow a calculated gap, ε∞ and a light band's mass can be far off, and the polarons' values with them."]}, "run_times": {"this_property": ["r²SCAN DFPT Γ-point phonons, permittivity and Born charges with their ground state (7 atoms, 144 k-points, further k-points of its own for the field's response): 30 s on 16 vCPUs (AMD EPYC).", "r²SCAN single point with band energies, 2 runs (7 atoms, 5×5×5 k-mesh): 4 s (bands at 1 k-point) and 10 s (bands at 49 k-points) on 4 vCPUs (AMD EPYC).", "r²SCAN single point with band energies (7 atoms, 5×5×5 k-mesh, bands at 393 k-points): 9 s on 16 vCPUs (AMD EPYC).", "Together these used 11 vCPU-minutes."]}}